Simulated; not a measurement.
{"formula": "CsCuC2", "space_group": "P4_2/mmc", "property": "elastic stiffness", "method": {"name": "r²SCAN, from the stresses under strains of about 1% with the atoms relaxed, at 0 K", "program": "dft", "known_error": "In our tests of r²SCAN on semiconductors and insulators without moments, the bulk modulus was typically 6% from the measured one (167 crystals), and the shear modulus 4%, mostly too high (57)."}, "notes": ["The constants are the independent ones, in Voigt's notation, with x along a and y in the plane of a and b.", "The first three moduli are a polycrystal's, as Hill's means of Reuss's and Voigt's bounds, and they give the sound speeds and the Debye temperature. The hydrostatic bulk modulus is a single crystal's, in the limit of zero pressure. The minimum conductivity is Cahill's estimate of what vibrations alone would carry in the same solid fully disordered, at high temperature, and isn't the crystal's.", "An elastically stable crystal can still have unstable vibrations.", "The remaining notes are on the crystal's structure and ground state.", "In an intermetallic compound, boride, carbide or silicide of a transition metal, the gap in r²SCAN can be too wide as well as too narrow."], "caution": "Some of these results are doubtful; see the notes after them.", "values": {"bulk_modulus_GPa": 29.7, "shear_modulus_GPa": 11.9, "young_modulus_GPa": 31.6, "poisson_ratio": 0.32, "elastically_stable": true, "elastic_constants_GPa": {"C11": 149, "C12": 4.1, "C13": 8.6, "C33": 21.1, "C44": 2.3, "C66": 1.2}, "density_g_per_cm3": 3.27, "hydrostatic_bulk_modulus_GPa": 19.2, "bulk_modulus_bounds_GPa": [19.2, 40.3], "shear_modulus_bounds_GPa": [2.8, 21.1], "universal_anisotropy_index": 33, "bulk_over_shear_modulus": 2.49, "young_moduli_along_x_y_z_GPa": [146, 146, 20.1], "linear_compressibilities_along_x_y_z_per_TPa": [4.04, 4.04, 44.1], "longitudinal_sound_speed_km_per_s": 3.74, "transverse_sound_speed_km_per_s": 1.91, "mean_sound_speed_km_per_s": 2.14, "debye_temperature_K": 210, "minimum_lattice_thermal_conductivity_W_per_m_K": 0.46}, "structure": {"cell": {"a": 4.906, "c": 9.311}, "sites": [["Cs", "2e", 0, 0, 0.25], ["Cu", "2b", 0.5, 0.5, 0], ["C", "4k", 0.1271, 0.5, 0.5]], "relaxed_in": "r²SCAN", "starting_structure": "a calculated one from the Materials Cloud three-dimensional crystals database, as copied in the data set Massive Atomic Diversity"}, "ground_state": {"method": "r²SCAN", "program": "dft", "energy_above_hull_meV_per_atom": 265, "magnetic_order": "none"}, "notes_on_the_results": {"notes": ["The crystal is so anisotropic that its polycrystal's moduli are only a rough guide.", "Its softest strain costs so little that a small error could make it unstable, so the shear modulus, and all that follows from that, is rough."]}, "run_times": {"this_property": ["r²SCAN relaxation in a fixed cell for the elastic constants, 2 runs (8 atoms, 100 k-points, 4 steps): 9 s each on 16 vCPUs (AMD EPYC).", "r²SCAN relaxation in a fixed cell for the elastic constants, 3 runs (8 atoms, 100 k-points): from 14 s (3 steps) to 19 s (4 steps) on 4 vCPUs (AMD EPYC), summing to 51 s.", "Together these used 8.2 vCPU-minutes."]}}